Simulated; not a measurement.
{"formula": "Cu2CdGeSe2S2", "space_group": "C2", "property": "point defect", "of": {"defect": "Ge vacancy"}, "method": {"name": "HSE06 supercell at one k-point, with the atoms held where r²SCAN left them after a search in PBEsol, and corrected for its size", "program": "VASP 6.6.1, with our DFT code for the band gap and the permittivities, and pydefect 0.10.1 for the correction", "known_error": "This sort of defect wasn't checked systematically, but donors' levels deeper than 0.1 eV were 0.3 eV from measured ones on average, and anion vacancies' 0.5 eV."}, "notes": ["Charges from +2 to −4 were calculated, in a supercell of 48 atoms whose images lie 10.4 Å apart. There, at one mean-value k-point, away from Γ, VASP relaxed 45 defect structures with PBEsol, and then, with r²SCAN, the best at each charge that the defect held. A relaxation stops, often at its first step in the second functional, once it is predicted to gain under 4 meV more in the first or 8 meV in the second, and that gain is counted. One that runs out of steps may have up to 50 meV left. The size correction (after Kumagai and Oba) uses a static permittivity of 11.2 to 11.5 by axis, from our DFT code's perturbation theory with r²SCAN. That functional gives this crystal a direct gap of only 0.44 eV, so the permittivity is a rough one, from a coarse k-mesh that avoids the points of high symmetry.", "VASP then ran HSE06 on six of the defect's structures and on the perfect cell, with the atoms held. Those are the states that were stable in r²SCAN or might become so, and the hybrid hasn't tested any other charge. The valence-band top is the perfect cell's highest level, moved by r²SCAN's step from its k-point to the true top, and the gap of 1.2 eV is HSE06's by our DFT code.", "At a charge of −2 or above, the vacancy's holes can bond the anions around it in many ways. So further starting structures brought those anions together, or moved one towards the empty site. The most promising new structures, if any, were also relaxed in r²SCAN, and count where it finds them clearly lower. A still lower one isn't ruled out.", "The remaining notes are on the crystal's structure and ground state.", "r²SCAN puts Cu's and Ag's filled d levels too high, so such a compound's gap is typically 0.6 to 1.1 eV too narrow, and can close."], "caution": "Some of these results are doubtful; see the notes after them.", "structure": {"cell": {"a": 12.092, "b": 5.626, "c": 5.64, "beta": 117.02}, "sites": [["Cu", "4c", 0.2505, 0, 0.2798], ["Cd", "2a", 0, 0.4955, 0], ["Ge", "2b", 0, 0.015, 0.5], ["Se", "4c", 0.1381, 0.7775, 0.8663], ["S", "4c", 0.1313, 0.2344, 0.4021]], "relaxed_in": "r²SCAN", "starting_structure": "a calculated one from the Open Quantum Materials Database"}, "values": {"host_band_gap_eV": 1.2}, "ground_state": {"method": "r²SCAN", "program": "our DFT code", "energy_above_hull_meV_per_atom": 12, "magnetic_order": "none"}, "notes_on_the_results": {"notes": ["The study in r²SCAN has these doubts. The closed shell at a charge of 0 came out unstable beside a stable open one, from whose structure it wasn't started. So a lower form or spin of it may have been missed, and its energy and levels aren't settled. That charge may be the lowest in mid-gap, so the energy there isn't settled. The closed shell at a charge of −4 didn't come out stable, but may be, since in r²SCAN the size correction and the valence-band top's move to HSE06's come to over two thirds of its level's height. The hybrid ran only on its structures, so a level beside a charge of 0 isn't settled here either.", "A carrier that is widely spread in r²SCAN isn't shown to be localised in the hybrid. In so small a cell its exchange with itself and the size correction then make its level too deep, so that isn't settled. In our tests such acceptors came out 0.15 to 0.35 eV deeper than measured.", "As the Fermi level rises through the gap, the defect's charge seems to go from +2 to +1, then −1, then −2. (+2/+1) lies 0.40 eV above the valence-band top and 0.80 eV below the conduction-band bottom. (+1/−1) isn't settled, and came out 0.74 eV above the valence-band top and 0.46 eV below the conduction-band bottom. It takes more than one electron at once, but there the charge 0 lies 0.01 eV higher, so near that a negative U isn't shown. (−1/−2) isn't settled, and came out 0.85 eV above the valence-band top and 0.36 eV below the conduction-band bottom.", "Counting from the valence-band top, the study from r²SCAN's energies, in the same gap, has (+2/+1) at 0.42 eV; (+1/−1) at 0.58 eV; (−1/−2) at 0.99 eV; (−2/−3) at 1.00 eV. Not all of that study's levels are settled.", "At a charge of −2, its 2 nearest S (at first 2.27 Å away) move by under 0.05 Å on average, and its 2 nearest Se (at first 2.39 Å away) move about 0.55 Å inwards, and two Se have formed a bond of 2.47 Å. At a charge of −1, with one unpaired electron and 51% of the atoms' spin on two Se, two S and one Cu, its 2 nearest S (at first 2.27 Å away) move by under 0.05 Å on average, and its 2 nearest Se (at first 2.39 Å away) move about 0.15 Å inwards. At a charge of +1, with one unpaired electron and 59% of the atoms' spin on two S and one Se, one Se atom nearby moves 2.5 Å, into the empty site, and then has 2 S at 2.37 to 2.48 Å and 1 Se at 2.49 Å. At a charge of +2, one Se atom nearby moves 2.3 Å, into the empty site, and then has 2 S at 2.32 Å and 1 Se at 2.50 Å.", "At a charge of +1 and +2 it has in effect become Se on Ge's site beside a vacancy of Se. No barrier to that change was calculated, so a plain vacancy may persist, with other levels. Only the nearest neighbours are listed, so longer bonds may be left out."]}, "run_times": {"this_property": ["Our DFT code, r²SCAN single point (8 atoms, 60 k-points): 11 s on 4 vCPUs (Intel Xeon 6975P-C).", "Our DFT code, HSE06 single point with band energies (8 atoms, 5×5×5 k-mesh, bands at 2 k-points): 2.0 min on 16 vCPUs (AMD EPYC).", "Our DFT code, r²SCAN single point with band energies (8 atoms, 5×5×5 k-mesh, bands at 4 k-points): 14 s on 4 vCPUs (AMD EPYC).", "Our DFT code, r²SCAN DFPT permittivity and Born charges with their ground state (8 atoms, 48 k-points): 1.8 min on 16 vCPUs (AMD EPYC).", "Our DFT code, r²SCAN DFPT Γ-point phonons with their ground state (8 atoms, 48 k-points): 12 min on 16 vCPUs (AMD EPYC).", "pydefect, finite-size charge corrections, 48 runs: 2 to 3 s each on 4 vCPUs, summing to 1.7 min.", "Its runs, timed or not, include those on the perfect crystal, and the semilocal search for the defect's structures."]}}